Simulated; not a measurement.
{"formula": "Sc2MgAu2Zn2Al", "space_group": "P-4m2", "property": "optical response and colour of a metal", "method": {"name": "r²SCAN", "program": "dft", "known_error": "In our tests on 21 metals, its reflectance near 633 nm missed the measured one by 4 percentage points in the median, but by 19 to 28 in copper, TiN and AuAl₂, and in an earlier test by 38 in VN."}, "notes": ["The spectrum is that of independent particles, without local fields or spin–orbit coupling. The free electrons' damping isn't calculated, but taken as 0.1 eV. The transitions between bands are smeared by 0.1 eV, and their lifetimes, which would smooth peaks and dips, are left out.", "A reflectance is a flat surface's at normal incidence, and the colour is that of its mirror reflection in daylight. They and ε are means over polarisations. The film is free-standing and has that mean ε, and the sunlight is AM1.5G. The sphere is far smaller than the wavelength, and a value for a range is a mean over photon energy. The dip is the lowest clear local minimum from 390 to 750 nm, and its place is only rough.", "r²SCAN puts the filled d bands of Au too high, so any transitions from them begin too low, in a true metal by some tenths of an eV.", "The lowest plasmon is taken as the first energy at which ε₁ rises through zero with an ε₂ under 2, or under 5 if that zero is sharp. The strongest peak of energy loss can lie far higher. Over 8 eV ε₁ often grazes zero, so the plasmon can be many eV wide, and another zero could have counted. Its energy hasn't been tested against measurement."], "structure": {"cell": {"a": 4.594, "c": 6.553}, "sites": [["Sc", "1a", 0, 0, 0], ["Sc", "1c", 0.5, 0.5, 0.5], ["Mg", "1b", 0.5, 0.5, 0], ["Au", "2g", 0, 0.5, 0.2591], ["Zn", "2g", 0, 0.5, 0.746], ["Al", "1d", 0, 0, 0.5]], "relaxed_in": "r²SCAN", "starting_structure": "a calculated one from the Open Quantum Materials Database"}, "values": {"unscreened_plasma_energy_of_free_electrons_eV": 4.83, "least_unscreened_plasma_energy_over_polarisations_eV": 4.59, "polarisation_of_plasmon_and_onset": "none, as they are those of the mean ε", "lowest_plasmon_eV": 13.16, "interband_onset_eV": null, "reflectance_percent": {"450 nm": 43, "550 nm": 46, "633 nm": 56, "650 nm": 58}, "permittivity_at_633_nm": {"ε1": -5.0, "ε2": 14}, "dip_in_reflectance": {"wavelength_nm": 460, "reflectance_percent": 43}, "interband_ε2": {"0.5 eV": 17, "0.75 eV": 32, "1 eV": 40, "1.25 eV": 35, "1.5 eV": 27, "2 eV": 13, "3 eV": 13, "5 eV": 8.0}, "plasmonic_quality_−ε1/ε2_at_633_nm": 0.35, "colour_CIELAB": {"L*": 75, "a*": 5, "b*": 5, "C*": 7}, "sunlight_absorbed_by_an_opaque_piece_percent": 42, "daylight_through_a_10_nm_film_percent": 33, "width_of_hyperbolic_range_eV": 0.0, "absorption_of_a_small_sphere_in_water_um2_per_um3": {"400 to 700 nm": 18, "700 to 1350 nm": 4.8}, "mean_interband_ε2_from_800_to_2500_nm": 33}, "ground_state": {"method": "r²SCAN", "program": "dft", "energy_above_hull_meV_per_atom": 41, "magnetic_order": "none"}, "notes_on_the_results": {"notes": ["The free electrons' plasma energy is 4.83 eV (5.0 across c and 4.6 along c). The mean ε₁ first rises through zero at 0.80 eV, but with an ε₂ of 38 that is too damped to count as a plasmon. The lowest zero that is sharp, or has little loss, is the plasmon at 13.16 eV.", "Up to 8 eV, the mean ε₂ of the transitions between bands has a local peak of 40 at 1.0 eV. It is already over 1 at 0.3 eV, the lowest energy that is looked at, so no onset is given. A clear window, in which it stays under 1 just above the plasmon, is looked for only where the plasmon lies under 5 eV.", "The absorption of a small sphere of it in water has no strong, clear peak between 0.5 and 5 eV, but rises to 66 μm² per μm³ by 5 eV. The sphere's plasmon needs ε₁ near −3.5 and a small ε₂.", "From 0.72 eV to 1.03 eV, ε₁ is negative for one polarisation and positive for another, and that is the widest of several such stretches. But to count as hyperbolic it has to be larger in size than ε₂ in both, and no such range is 0.05 eV wide. Within that stretch it comes nearest at 0.77 eV, where ε is −4.9 + 37i across c and 4.6 + 38i along c."]}, "run_times": {"this_property": ["r²SCAN single point with independent-particle optics (8 atoms, 490 k-points, 245-point k-mesh for the optics, 102 bands, k·p interpolation between the k-points): 65 s on 4 vCPUs (AMD EPYC)."]}}